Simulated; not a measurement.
{"formula": "C17H16N2", "space_group": "P-1", "property": "band gap under pressure", "method": {"name": "r²SCAN+rVV10, from cells of slightly less and more volume with the shape and atoms relaxed, at 0 K", "program": "dft", "known_error": "In our tests of r²SCAN on nine mostly stiff crystals without moments, the gap's dE/d ln V was on average 1.0 eV from the measured one and its dE/dP 7 meV per GPa, though a soft crystal's error per GPa can be many times that."}, "notes": ["Its molecules, chains or layers are only weakly bound to one another, so the modulus, and any slope per GPa, is rough.", "The remaining notes are on the crystal's structure and ground state.", "In a crystal of molecules, the gap in r²SCAN+rVV10 was typically 35 to 45% narrower than by G₀W₀ in our tests."], "caution": "Some of these results are doubtful; see the notes after them.", "structure": {"cell": {"a": 7.842, "b": 8.358, "c": 9.931, "alpha": 82.32, "beta": 89.11, "gamma": 79.53}, "sites": [["C", "2i", 0.0334, 0.3086, 0.4294], ["C", "2i", 0.0175, 0.754, 0.6836], ["C", "2i", 0.0449, 0.7225, 0.4459], ["C", "2i", 0.1475, 0.848, 0.6713], ["C", "2i", 0.1803, 0.2139, 0.9666], ["C", "2i", 0.1766, 0.8158, 0.4332], ["C", "2i", 0.1972, 0.3761, 0.9703], ["C", "2i", 0.2272, 0.8778, 0.5472], ["C", "2i", 0.2529, 0.9122, 0.0635], ["C", "2i", 0.2574, 0.8536, 0.3002], ["C", "2i", 0.2729, 0.0882, 0.0575], ["C", "2i", 0.3091, 0.4137, 0.0644], ["C", "2i", 0.3867, 0.1259, 0.152], ["C", "2i", 0.4061, 0.289, 0.1527], ["C", "2i", 0.4272, 0.2543, 0.6216], ["C", "2i", 0.4419, 0.8776, 0.3005], ["C", "2i", 0.4367, 0.4236, 0.6601], ["H", "2i", 0.0059, 0.6752, 0.357], ["H", "2i", 0.0454, 0.269, 0.2197], ["H", "2i", 0.0929, 0.1842, 0.8936], ["H", "2i", 0.1351, 0.3816, 0.42], ["H", "2i", 0.1238, 0.4732, 0.8994], ["H", "2i", 0.1869, 0.9009, 0.7569], ["H", "2i", 0.1715, 0.8971, 0.9796], ["H", "2i", 0.3268, 0.9532, 0.5389], ["H", "2i", 0.3223, 0.5402, 0.0673], ["H", "2i", 0.2998, 0.2226, 0.6435], ["H", "2i", 0.3355, 0.5173, 0.6078], ["H", "2i", 0.3805, 0.8334, 0.0564], ["H", "2i", 0.4188, 0.4244, 0.7693], ["H", "2i", 0.4379, 0.542, 0.3667], ["H", "2i", 0.4488, 0.2552, 0.5122], ["H", "2i", 0.4976, 0.3145, 0.2241], ["N", "2i", 0.1676, 0.8679, 0.1912], ["N", "2i", 0.4936, 0.0045, 0.2375]], "relaxed_in": "r²SCAN+rVV10", "starting_structure": "a measured one from the Crystallography Open Database"}, "values": {"gap_slope_with_pressure_meV_per_GPa": -86.0, "gap_slope_with_log_volume_eV": 1.0, "least_direct_gap_slope_with_log_volume_eV": 0.91, "hydrostatic_bulk_modulus_GPa": 11.6}, "ground_state": {"method": "r²SCAN+rVV10", "program": "dft", "energy_above_hull_meV_per_atom": 181, "band_gap_eV": 2.62, "magnetic_order": "none"}, "notes_on_the_results": {"notes": ["With 2% less and more volume (steps of 0.02 in ln V), and the shape and atoms relaxed, the pressure changes by +0.25 and −0.21 GPa, which is a bulk modulus of 11.6 GPa. Each 1% of volume changes a by 0.33%, b by 0.43% and c by 0.24%, and the angles too.", "The r²SCAN+rVV10 gap changes by −20 meV when squeezed and by +20 meV when stretched, so dE/d ln V is 1.00 eV and dE/dP is −86.0 meV per GPa.", "The least direct gap changes by −18 meV when squeezed and by +18 meV when stretched, so its dE/d ln V is 0.91 eV and its dE/dP is −78.3 meV per GPa.", "A slope of under 1 eV in the volume is within the method's error, so even its sign is unsure.", "The remaining notes are on the crystal's structure and ground state.", "Its volume ends 7% smaller than in the measured structure from which it began. The calculation leaves out thermal and zero-point expansion."]}, "run_times": {"this_property": ["r²SCAN+rVV10 relaxation in a fixed cell, 11 runs (70 atoms, 64 k-points): from 14 s (1 step) to 3.9 min (9 steps) on 16 vCPUs, summing to 17 min.", "r²SCAN+rVV10 single point with band energies, 3 runs (70 atoms, 18 k-points, bands at 49 k-points): 27 to 30 s each on 16 vCPUs (Intel Xeon), summing to 84 s.", "Together these used 5.0 vCPU-hours."]}}